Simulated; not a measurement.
{"formula": "AgGa3As2Se2", "space_group": "P-4m2", "property": "large polarons", "method": {"name": "r²SCAN, by Fröhlich's model and Feynman's solution of it, from the band masses, the Born charges and the vibrations at Γ", "program": "dft", "known_error": "In our tests on six simple semiconductors and halides, the electrons' coupling lay within 20% of the value that follows from measurements in five (listed by Devreese, arXiv:cond-mat/0004497) and was half of it in CuCl (whose measured phonon we took from memory), and holes, edges of d or f bands and compounds of Pb, Bi or Po weren't tested."}, "notes": ["Spin–orbit coupling is left out. Where the edge is made of the p, d or f levels of As or Se, it can change a mass severalfold, and the other values change with the mass.", "Masses are in electron masses, at the polar phonons' energy from each band edge, and α is the Fröhlich coupling. The model leaves out short-range forces, which can trap a carrier whatever its α.", "The remaining notes are on the crystal's structure and ground state.", "r²SCAN puts Cu's and Ag's filled d levels too high, so such a compound's gap is typically 0.6 to 1.1 eV too narrow, and can close."], "caution": "Some of these results are doubtful; see the notes after them.", "structure": {"cell": {"a": 3.992, "c": 11.979}, "sites": [["Ag", "1a", 0, 0, 0], ["Ga", "1d", 0, 0, 0.5], ["Ga", "2f", 0.5, 0.5, 0.2637], ["As", "2g", 0, 0.5, 0.3815], ["Se", "2g", 0, 0.5, 0.855]], "relaxed_in": "r²SCAN", "starting_structure": "a calculated one, made by putting other elements into a structure from the Materials Project or the Crystallography Open Database and relaxing it with the learned potential PET-OMat"}, "values": {"electron_frohlich_coupling": 0.12, "electron_polaron_binding_meV": 3.2, "electron_polaron_mass_m_e": 0.062, "hole_frohlich_coupling": 0.332, "hole_polaron_binding_meV": 8.8, "hole_polaron_mass_m_e": 0.6, "mean_longitudinal_polar_phonon_meV": 26}, "ground_state": {"method": "r²SCAN", "program": "dft", "energy_above_hull_meV_per_atom": 16, "magnetic_order": "none"}, "notes_on_the_results": {"notes": ["ε∞ is 9.89 and ε₀ is 12.5, and 1/ε∞ − 1/ε₀, as a mean over directions, is 0.0208. The longitudinal polar modes that screen most lie between 17 and 35 meV.", "Electrons, at Γ: the conductivity mass is 0.061, and α uses ⟨√m⟩² = 0.062. Summed over the polar modes, α is 0.12, and with a mean phonon of 27 meV the length √(ħ/2mω) is 48.0 Å. The polaron is bound by 3.2 meV, and its mass is 0.062.", "Holes, at Γ: the conductivity mass is 0.56, and α uses ⟨√m⟩² = 0.47, over 2 bands. Summed over the polar modes, α is 0.33, and with a mean phonon of 26 meV the length √(ħ/2mω) is 17.5 Å. The polaron is bound by 8.8 meV, and its mass is 0.60. With the band's anisotropy, the coupling is taken to add to the polaron's mass as α = 0.38 would in a round band. By direction and band, the masses run from about 0.056 to 3.2 or more, so one mass stands for them only roughly.", "With so narrow a calculated gap, ε∞ and a light band's mass can be far off, and the polarons' values with them."]}, "run_times": {"this_property": ["r²SCAN DFPT Γ-point phonons, permittivity and Born charges with their ground state (8 atoms, 196 k-points, further k-points of its own for the field's response): 1.8 min on 16 vCPUs (AMD EPYC).", "r²SCAN single point with band energies (8 atoms, 128 k-points, bands at 49 k-points): 19 s on 4 vCPUs (AMD EPYC).", "Together these used 30 vCPU-minutes."]}}